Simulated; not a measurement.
{"formula": "TeI", "space_group": "C2/m", "property": "Seebeck coefficient against doping and temperature", "of": {"carriers": "electrons"}, "method": {"name": "Boltzmann equation at a constant relaxation time, on HSE06's bands with spin–orbit coupling, as our own script fitted them to its levels and r²SCAN's", "program": "The DFT code and BoltzTraP2 26.3.1", "known_error": "In our tests on 16 doped crystals with gaps under 1 eV in r²SCAN, it missed 66 measured coefficients by 20 μV/K in the median, and nine in ten by under 70."}, "notes": ["BoltzTraP2 interpolated the bands from 375 k-points that symmetry leaves distinct, and misses further points near the edges by about 1 meV.", "Each mass is that of one parabolic band with as many electrons and the same conductivity or Seebeck coefficient. Those are of the electrons alone, and count the undoped crystal's own among them.", "While one sign of carrier conducts, the coefficient depends on how the relaxation time changes with energy, and not on its length. The second set of values has scattering in proportion to the density of states, which in doped crystals missed measurements by more, nearly always falling short, and sometimes had the wrong sign.", "The highest power factor is sought among the dopings of 10¹⁷ to 10²¹ per cm³ that give the coefficient the carriers' own sign, and leave the Fermi level within 0.5 eV of the gap.", "Doping only moves the Fermi level in the static crystal's bands, which is crude at 10²¹ per cm³. Phonon drag and polarons are left out, and whether the crystal can be so doped or so heated isn't calculated.", "The remaining notes are on the crystal's structure and ground state.", "With spin–orbit coupling a gap in r²SCAN+rVV10 is usually too narrow, so it needn't be nearer the real one than the gap without."], "caution": "Some of these results are doubtful; see the notes after them.", "structure": {"cell": {"a": 15.622, "b": 4.199, "c": 12.144, "beta": 128.93}, "sites": [["Te", "4i", 0.0813, 0, 0.3433], ["Te", "4i", 0.302, 0, 0.6833], ["I", "4i", 0.1049, 0, 0.9403], ["I", "4i", 0.3431, 0, 0.3122]], "relaxed_in": "r²SCAN+rVV10", "starting_structure": "a measured one from the Crystallography Open Database"}, "values": {"net_doping_per_cm3": [1e+18, 1e+19, 1e+20, 1e+21], "seebeck_coefficient_microvolt_per_K": {"300 K": [-498, -300, -112, -17], "600 K": [-567, -369, -176, -38], "900 K": [-588, -411, -216, -61]}, "seebeck_coefficient_with_scattering_by_density_of_states_microvolt_per_K": {"300 K": [-479, -282, -92, 18], "600 K": [-537, -339, -142, 11], "900 K": [-563, -372, -175, -8]}, "seebeck_coefficient_by_axis_microvolt_per_K": {"best conducting": {"300 K": [-498, -301, -114, -19], "600 K": [-570, -372, -178, -42], "900 K": [-601, -415, -220, -64]}, "second": {"300 K": [-496, -297, -108, -6], "600 K": [-560, -362, -167, -23], "900 K": [-577, -401, -205, -49]}, "third": {"300 K": [-466, -270, -125, -41], "600 K": [-565, -368, -182, -60], "900 K": [22, -407, -225, -97]}}, "conductivity_over_relaxation_time_1e18_per_ohm_m_s": {"300 K": [0.062, 0.63, 6.5, 44], "600 K": [0.063, 0.63, 6.3, 41], "900 K": [0.063, 0.59, 5.8, 39]}, "conductivity_over_relaxation_time_by_axis_1e18_per_ohm_m_s": {"best conducting": {"300 K": [0.14, 1.4, 14, 100], "600 K": [0.14, 1.4, 14, 98], "900 K": [0.14, 1.3, 13, 91]}, "second": {"300 K": [0.05, 0.5, 5.1, 27], "600 K": [0.049, 0.49, 4.7, 25], "900 K": [0.047, 0.44, 4.2, 24]}, "third": {"300 K": [0.0014, 0.014, 0.12, 0.9], "600 K": [0.0013, 0.013, 0.13, 0.91], "900 K": [0.0021, 0.012, 0.12, 0.89]}}, "undoped_seebeck_coefficient_microvolt_per_K": {"600 K": -528, "900 K": -418}, "undoped_seebeck_coefficient_with_scattering_by_density_of_states_microvolt_per_K": {"600 K": -863, "900 K": -616}, "undoped_seebeck_coefficient_by_axis_microvolt_per_K": {"best conducting": {"600 K": -834, "900 K": -578}, "second": {"600 K": -384, "900 K": -362}, "third": {"600 K": 887, "900 K": 662}}, "undoped_conductivity_over_relaxation_time_1e18_per_ohm_m_s": {"600 K": 0.00027, "900 K": 0.016}, "undoped_conductivity_over_relaxation_time_by_axis_1e18_per_ohm_m_s": {"best conducting": {"600 K": 0.0005, "900 K": 0.032}, "second": {"600 K": 0.00022, "900 K": 0.012}, "third": {"600 K": 8.7e-05, "900 K": 0.0041}}, "undoped_carriers_of_each_sign_per_cm3": {"600 K": 3300000000000000.0, "900 K": 2.2e+17}, "fermi_level_above_the_conduction_band_bottom_eV": {"300 K": [-0.09, -0.03, 0.06, 0.37], "600 K": [-0.23, -0.1, 0.04, 0.35], "900 K": [-0.38, -0.2, 0.0, 0.33]}, "conductivity_mass_in_electron_masses": {"300 K": [0.45, 0.45, 0.44, 0.65], "600 K": [0.45, 0.45, 0.45, 0.68], "900 K": [0.48, 0.48, 0.49, 0.73]}, "seebeck_mass_in_electron_masses": {"300 K": [1.0, 1.0, 0.9, 0.55], "600 K": [0.89, 0.88, 0.83, 0.64], "900 K": [0.82, 0.82, 0.79, 0.69]}, "highest_power_factor_over_relaxation_time_1e10_W_per_m_K2_s": {"300 K": 8.7, "600 K": 19, "900 K": 29}, "doping_at_that_power_factor_per_cm3": {"300 K": 6e+19, "600 K": 1e+20, "900 K": 2e+20}, "seebeck_coefficient_at_that_power_factor_microvolt_per_K": {"300 K": -153, "600 K": -160, "900 K": -167}, "gap_of_these_bands_eV": 1.11}, "ground_state": {"method": "r²SCAN+rVV10", "program": "dft", "energy_above_hull_meV_per_atom": 0, "magnetic_order": "none"}, "notes_on_the_results": {"notes": ["The bands are r²SCAN's, corrected by a fit to HSE06's own levels at 53 k-points. Near the edges the fit misses a point that is left out of it by about 10 meV, on average.", "The bands have a gap of 1.11 eV, against a gap of 0.77 eV in r²SCAN with spin–orbit coupling.", "Within 0.3 eV of their bottom, the conduction bands have minima at the zone-boundary point k = (1, 0, −0.5) (one valley) and at the zone-boundary point k = (1, 0, 0) (one valley, 0.07 eV higher). Here k is in the reciprocal axes of the conventional cell. Near the valence band's top the fit misses one of HSE06's own levels by 27 meV. Valleys with a barrier of under 15 meV between them count as one.", "The undoped crystal's own electrons and holes change the coefficient by 10 μV/K or more up to 10¹⁸ per cm³ at 900 K, and the second set's often at heavier doping and lower temperature too. Those values hang on the gap, and on giving electrons and holes the same relaxation time.", "The undoped values hang on the gap, and the coefficient above all on the assumption that electrons and holes have the same relaxation time. At 600 K they hold only for a perfect crystal, since a real one's defects can outnumber so few carriers. At 600 K the coefficient can be tens of μV/K off, since the sums count no state over 18 kT from the Fermi level. At 300 K the gap is too wide for the sums to give them.", "The values without an axis are for grains of all orientations side by side. In so low a symmetry the axes are the conductivity's principal ones, which are found anew at each doping and temperature. It can conduct under 5% as well along the third as it does at best, so the coefficient there is of little use, and a few carriers of the other sign can set it.", "The remaining notes are on the crystal's structure and ground state.", "At its size, the gap in r²SCAN+rVV10 is typically 20 to 40% too narrow, by our tests, and can be under half the real one."]}, "run_times": {"this_property": ["r²SCAN single point, 2 runs (8 atoms): 9 s (36 k-points) and 14 s (120 k-points) on 4 vCPUs (Intel Xeon).", "r²SCAN single point with band energies, 3 runs (8 atoms, 81 k-points): from 13 s (bands at 15 k-points) to 37 s (bands at 133 k-points) on 4 vCPUs (Intel Xeon 6975P-C), summing to 66 s.", "r²SCAN+SOC single point with band energies, 9 runs (8 atoms, 81 k-points): from 14 s (bands at 11 k-points) to 39 s (bands at 76 k-points) on 16 vCPUs (AMD EPYC), summing to 3.9 min.", "Gaussian-process model of a hybrid's correction to the bands, 4 runs: 2 to 3 s each on 4 vCPUs (Intel Xeon), summing to 10 s.", "HSE06+SOC single point with band energies, 4 runs (8 atoms, 24 k-points, light settings): from 65 s (bands at 9 k-points) to 80 s (bands at 12 k-points) on 32 vCPUs (AMD EPYC), summing to 4.8 min.", "BoltzTraP2, band interpolation and Boltzmann transport (8 atoms, 12 bands, 375 irreducible k-points): 13 s on 4 vCPUs (Intel Xeon).", "BoltzTraP2, band interpolation and search for valleys (8 atoms, 12 bands, 375 irreducible k-points): 13 s on 4 vCPUs (Intel Xeon).", "Together these used 3.8 vCPU-hours."]}}